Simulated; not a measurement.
{"formula": "Pd8Zn2In", "space_group": "C2/m", "property": "relaxed structure and formation energy", "method": {"name": "r²SCAN", "program": "dft", "known_error": "On alloys and other crystals with few anions or none in our tests, it missed measured formation enthalpies by 0.05 eV per atom and volumes by 1.5% on average. Its competing phases and elements may have used any of our builds. Put on one zero, their energies agreed within 0.13 meV per atom in nine of ten, but about one magnetic run in fifty ended in another state."}, "notes": ["A learned potential took the relaxation's first steps, and DFT finished it. No distortion of lower symmetry was looked for, except any that an order of spins or orbitals brings, so the crystal may be unstable against one.", "The hull is built from a list of measured and predicted phases of these elements, in the same method. Most of those were relaxed by a learned potential and then loosely by DFT, which in a few left the potential's cell as it was.", "In our tests the cohesive energies of 22 transition metals missed by 0.4 eV per atom on average, and a compound carries its elements' errors in proportion.", "The states at the Fermi level are averaged over about 0.1 eV.", "A label such as Pd1 counts that element's sites, in the structure's order.", "The formation energy is relative to fcc Pd (ferromagnetic in r²SCAN, unlike the real metal; the moments lower that metal by about 10 meV per Pd atom), hcp Zn and tetragonal In.", "Our list of phases has no other structure of this formula, so none was compared."], "values": {"formation_energy_eV_per_atom": -0.425, "energy_above_hull_meV_per_atom": 25, "cohesive_energy_eV_per_atom": 3.89, "band_gap_eV": 0.0, "states_at_fermi_level_per_eV_per_atom": 0.34, "unenhanced_sommerfeld_coefficient_mJ_per_K2_per_mol_of_atoms": 0.81, "density_g_per_cm3": 11.03, "volume_Å3_per_atom": 15.02, "magnetic_order": "none", "dimensions_of_bonding": 3, "is_polar": false, "nearest_neighbours_Å": {"Pd–Zn": 2.59, "Pd–In": 2.69}, "neighbours": {"Pd1": "3 Zn (2 at 2.66 and 1 at 2.74 Å), 8 Pd at 2.71 to 2.94 Å and 1 In at 2.82 Å [cuboctahedron]", "Pd2": "3 Zn (1 at 2.59 and 2 at 2.79 Å), 1 In at 2.69 Å and 8 Pd at 2.71 to 2.80 Å [cuboctahedron]", "Pd3": "3 Zn (1 at 2.63 and 2 at 2.67 Å), 7 Pd at 2.71 to 2.90 Å and 2 In at 2.89 Å [cuboctahedron]", "Pd4": "1 Zn at 2.65 Å, 9 Pd at 2.72 to 2.90 Å and 2 In at 2.81 Å [cuboctahedron]", "Zn": "10 Pd at 2.59 to 2.79 Å and 2 Zn at 2.98 Å [cuboctahedron]", "In": "12 Pd at 2.69 to 2.89 Å [cuboctahedron]"}, "shortest_distances_of_other_pairs_Å": {"Zn–In": 3.82}, "lowest_mixture_of_other_formulas": [{"formula": "Pd2Zn", "space_group": "Pnma", "share_of_atoms": 0.545, "formation_energy_eV_per_atom": -0.48, "structure_is_from": "the Materials Project"}, {"formula": "Pd4In", "space_group": "I4/m", "share_of_atoms": 0.455, "formation_energy_eV_per_atom": -0.414, "structure_is_from": "our own calculations"}], "energy_above_that_mixture_meV_per_atom": 25}, "structure": {"cell": {"a": 13.852, "b": 4.031, "c": 6.181, "beta": 106.83}, "sites": [["Pd", "4i", 0.1009, 0, 0.4673], ["Pd", "4i", 0.1814, 0, 0.9223], ["Pd", "4i", 0.3523, 0, 0.7932], ["Pd", "4i", 0.4559, 0, 0.273], ["Zn", "4i", 0.2772, 0, 0.3505], ["In", "2a", 0, 0, 0]], "relaxed_in": "r²SCAN", "before_relaxation": {"source": "a calculated one from the Alexandria database", "space_group": "C2/m", "cell": {"a": 14.007, "b": 4.066, "c": 6.251, "beta": 106.93}, "sites": [["Pd", "4i", 0.1003, 0, 0.4665], ["Pd", "4i", 0.1815, 0, 0.921], ["Pd", "4i", 0.3531, 0, 0.7948], ["Pd", "4i", 0.4558, 0, 0.2732], ["Zn", "4i", 0.277, 0, 0.3507], ["In", "2a", 0, 0, 0]]}}, "notes_on_the_results": {"notes": ["The relaxed crystal is itself among the listed phases, one from Alexandria.", "No lower state came from starting with parallel spins."]}, "run_times": {"relaxation_and_ground_state": ["The learned potential PET-MAD, first guess at the structure, which DFT may not use (11 atoms): 14 s on 4 vCPUs (AMD EPYC).", "r²SCAN single point, 2 runs (11 atoms): 12 s (200 k-points, light settings) and 15 s (72 k-points, spin-polarised) on 4 vCPUs (AMD EPYC).", "r²SCAN single point, 3 runs (11 atoms): from 10 s (200 k-points, spin-polarised, light settings) to 14 s (576 k-points) on 16 vCPUs (AMD EPYC), summing to 35 s.", "r²SCAN relaxation, 2 runs (11 atoms, 5 steps): 14 s (243 k-points) and 26 s (576 k-points) on 16 vCPUs (AMD EPYC).", "r²SCAN single point with band energies (11 atoms, 315 k-points, bands at 404 k-points): 21 s on 16 vCPUs (AMD EPYC).", "Together these used 28 vCPU-minutes."]}}